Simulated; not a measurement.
{"material": "amorphous Ga₀.₉Al₀.₁O₁.₅ on Si", "family": "amorphous insulators on silicon, germanium and other cubic channels", "design": {"channel": "Si", "host": "Ga", "guest": "Al", "share": 0.1, "nitrogen": 0}, "what": "one cell of amorphous Ga₀.₉Al₀.₁O₁.₅", "formula": "Al5Ga45O75", "method": "Quenched from the melt with the learned potential PET-MAD, which also gave the vibrations, and relaxed with its cell in r²SCAN (our DFT code). The gap with vibrations is from one snapshot, so its difference from the gap at rest is noisy. A gap is at Γ. It passes over one filled level for every 20 anions, and up to as many empty ones that are spread over fewer than ten atoms. The optical permittivity is from r²SCAN in VASP.", "check_against_measurements": {"summary": "This method failed its check, against internal photoemission from one group on 12 channels and photoemission from seven groups on silicon. Between channels, a change in the insulator's conduction edge over the channel's valence edge was 0.68 eV off (root mean square), where 0.5 was allowed and predicting no change gives 0.70. A change of insulator was 0.69 eV off for electrons, against 0.64, and 0.87 for holes, against 0.92. Without silica, both were about twice as far off as predicting no change. Against internal photoemission, the conduction edges of insulators other than silica lay 0.5 eV too low on silicon, on average, and 0.5 eV too high on germanium. Barriers for holes were 0.7 eV too high on average, and Al₂O₃'s and HfO₂'s on silicon 0.9 to 2.3 eV too high. Nine of the alloy channels weren't compared, SiGe among them. The channel's gap, which the barrier for electrons subtracts, is unchecked, as are the density, the permittivity and the bonds.", "properties": {}}, "caveats": ["By our own rule, a cell is partly crystallised if its cations' strongest Bragg peak is over half a perfect crystal's. Glassy ones have 0.15 to 0.4 of it, and some lie between.", "The hybrid's gaps of these glasses can miss those of real films by about 2 eV either way. Silica's is 9.9 eV against a measured 8.9 (Afanas'ev and Stesmans, 2000)."], "quench_ps": 15.0, "partly_crystallised": false, "density_g_cm3": 4.921, "optical_permittivity_zz": 3.397, "gap_ev": {"r2scan": 2.732, "hse06": 3.894, "dielectric_dependent_pbe0": 5.084, "dielectric_dependent_pbe0_with_vibrations": 4.947}, "cations": {"Al": {"anions_around": 4.2, "median_bond_angstrom": 1.79}, "Ga": {"anions_around": 4.622, "median_bond_angstrom": 1.897}}, "largest_force_left_ev_angstrom": 0.043, "structure_from_learned_potential": {"lattice_angstrom": [[11.486, 0.0, 0.0], [0.0, 11.486, 0.0], [0.0, 0.0, 11.486]], "sites_fractional": [["O", 0.12, 0.9188, 0.9584], ["O", 0.9391, 0.258, 0.5781], ["O", 0.0746, 0.7383, 0.3382], ["O", 0.5929, 0.3818, 0.5172], ["Ga", 0.2552, 0.0123, 0.5852], ["Ga", 0.1727, 0.1539, 0.8008], ["Ga", 0.7416, 0.0452, 0.4638], ["Ga", 0.9115, 0.1446, 0.2213], ["O", 0.3622, 0.4305, 0.9073], ["O", 0.154, 0.1529, 0.589], ["Ga", 0.3035, 0.8169, 0.1949], ["Ga", 0.0872, 0.923, 0.7969], ["Ga", 0.8113, 0.9161, 0.1153], ["O", 0.682, 0.9033, 0.2132], ["O", 0.1116, 0.3865, 0.6994], ["O", 0.2227, 0.0065, 0.749], ["O", 0.4464, 0.1641, 0.8976], ["Ga", 0.496, 0.7545, 0.0088], ["Ga", 0.001, 0.6988, 0.6303], ["Ga", 0.9756, 0.414, 0.6122], ["O", 0.9689, 0.6303, 0.0977], ["Ga", 0.6527, 0.2271, 0.8457], ["Ga", 0.8082, 0.0808, 0.9415], ["Ga", 0.4703, 0.7832, 0.4172], ["O", 0.0281, 0.116, 0.1024], ["Ga", 0.0722, 0.5892, 0.4013], ["Ga", 0.7851, 0.6107, 0.037], ["Ga", 0.194, 0.3994, 0.2996], ["O", 0.2376, 0.7243, 0.0827], ["O", 0.6843, 0.6087, 0.5525], ["O", 0.4789, 0.9875, 0.7653], ["O", 0.7826, 0.6736, 0.8783], ["O", 0.609, 0.7128, 0.3504], ["Ga", 0.4337, 0.1384, 0.7296], ["O", 0.7747, 0.4934, 0.1536], ["Ga", 0.0495, 0.1993, 0.4717], ["O", 0.8288, 0.0495, 0.6089], ["O", 0.5811, 0.2543, 0.2401], ["Ga", 0.5386, 0.6383, 0.6121], ["Ga", 0.6507, 0.7379, 0.2014], ["O", 0.194, 0.9796, 0.434], ["O", 0.5571, 0.8035, 0.5524], ["O", 0.3978, 0.0946, 0.5715], ["Ga", 0.4096, 0.2717, 0.2477], ["Ga", 0.8469, 0.5455, 0.8014], ["Ga", 0.0597, 0.5047, 0.0867], ["Ga", 0.8596, 0.4891, 0.289], ["O", 0.6125, 0.138, 0.4507], ["Ga", 0.9056, 0.1546, 0.7014], ["O", 0.9762, 0.8558, 0.7065], ["O", 0.6709, 0.2852, 0.9996], ["O", 0.8337, 0.2872, 0.2048], ["O", 0.5194, 0.504, 0.7185], ["O", 0.8001, 0.7499, 0.1276], ["O", 0.5262, 0.0643, 0.0936], ["O", 0.7036, 0.8619, 0.7233], ["O", 0.2049, 0.2482, 0.2168], ["O", 0.4657, 0.8162, 0.1658], ["Ga", 0.1952, 0.8147, 0.4393], ["O", 0.3872, 0.8849, 0.9661], ["Ga", 0.8317, 0.8846, 0.6228], ["Ga", 0.5347, 0.9595, 0.2111], ["Ga", 0.7472, 0.7243, 0.4485], ["O", 0.3982, 0.6396, 0.9461], ["O", 0.6551, 0.0731, 0.8907], ["O", 0.0205, 0.0955, 0.7995], ["O", 0.2111, 0.4714, 0.1433], ["Al", 0.5057, 0.3737, 0.6361], ["O", 0.7891, 0.3963, 0.4016], ["O", 0.4279, 0.627, 0.4968], ["O", 0.7651, 0.8908, 0.465], ["O", 0.4557, 0.7196, 0.7359], ["O", 0.3209, 0.7715, 0.3459], ["O", 0.997, 0.5923, 0.7546], ["Ga", 0.7274, 0.4568, 0.539], ["O", 0.1455, 0.5373, 0.9436], ["O", 0.9986, 0.3573, 0.0553], ["O", 0.0427, 0.1259, 0.3324], ["Ga", 0.1409, 0.5218, 0.7885], ["Ga", 0.3621, 0.4938, 0.4491], ["O", 0.4869, 0.9475, 0.3647], ["O", 0.3674, 0.4026, 0.3179], ["Al", 0.4086, 0.554, 0.815], ["O", 0.146, 0.7143, 0.5628], ["O", 0.3668, 0.1421, 0.3345], ["O", 0.2074, 0.2243, 0.9497], ["O", 0.6098, 0.6512, 0.0728], ["Ga", 0.1154, 0.2488, 0.0797], ["Ga", 0.7419, 0.8271, 0.8725], ["Al", 0.4705, 0.0832, 0.437], ["O", 0.9608, 0.8944, 0.1839], ["Ga", 0.2077, 0.0875, 0.3038], ["Al", 0.566, 0.2152, 0.0902], ["Ga", 0.5395, 0.8617, 0.6979], ["Ga", 0.2816, 0.7348, 0.6747], ["O", 0.8054, 0.0804, 0.1038], ["O", 0.1462, 0.3283, 0.4519], ["O", 0.8142, 0.1343, 0.3548], ["Ga", 0.081, 0.9643, 0.1038], ["Ga", 0.2267, 0.3056, 0.6022], ["O", 0.2796, 0.5763, 0.7276], ["O", 0.6019, 0.8563, 0.9431], ["Ga", 0.7129, 0.2623, 0.3332], ["O", 0.3645, 0.383, 0.5706], ["O", 0.5556, 0.2546, 0.7209], ["O", 0.2997, 0.2397, 0.7425], ["O", 0.8628, 0.7355, 0.5687], ["O", 0.8197, 0.2069, 0.8299], ["Al", 0.3551, 0.2805, 0.9447], ["Ga", 0.2475, 0.814, 0.946], ["O", 0.0229, 0.4786, 0.2826], ["O", 0.8486, 0.6505, 0.3336], ["O", 0.8232, 0.4432, 0.6754], ["Ga", 0.9507, 0.7321, 0.2236], ["O", 0.9839, 0.5438, 0.5244], ["O", 0.314, 0.8553, 0.5724], ["Ga", 0.818, 0.3627, 0.061], ["Ga", 0.5066, 0.0008, 0.9323], ["Ga", 0.2873, 0.5487, 0.024], ["O", 0.2188, 0.9627, 0.1918], ["O", 0.8237, 0.4716, 0.9396], ["O", 0.8478, 0.9227, 0.9469], ["O", 0.219, 0.5357, 0.3934], ["O", 0.4233, 0.2816, 0.0871], ["O", 0.1899, 0.7804, 0.8008]]}, "structure_after_r2scan": {"lattice_angstrom": [[11.354, -0.064, -0.115], [-0.064, 11.583, -0.111], [-0.115, -0.111, 11.477]], "sites_fractional": [["O", 0.1221, 0.921, 0.9565], ["O", 0.9361, 0.2556, 0.5784], ["O", 0.0745, 0.7363, 0.3385], ["O", 0.5897, 0.3781, 0.5178], ["Ga", 0.2566, 0.012, 0.5853], ["Ga", 0.1726, 0.1557, 0.7986], ["Ga", 0.7462, 0.0419, 0.4591], ["Ga", 0.9125, 0.1464, 0.22], ["O", 0.3635, 0.4315, 0.9079], ["O", 0.1563, 0.1538, 0.5868], ["Ga", 0.3033, 0.8171, 0.1955], ["Ga", 0.0908, 0.9249, 0.7951], ["Ga", 0.8122, 0.9147, 0.116], ["O", 0.6831, 0.905, 0.214], ["O", 0.11, 0.3874, 0.7004], ["O", 0.2251, 0.01, 0.7478], ["O", 0.4518, 0.1675, 0.8983], ["Ga", 0.4963, 0.757, 0.0052], ["Ga", 0.9995, 0.6983, 0.6318], ["Ga", 0.9745, 0.4121, 0.6073], ["O", 0.9669, 0.6285, 0.0967], ["Ga", 0.6525, 0.2246, 0.8502], ["Ga", 0.8113, 0.0782, 0.9429], ["Ga", 0.4717, 0.7836, 0.4172], ["O", 0.0292, 0.1161, 0.1001], ["Ga", 0.0713, 0.5902, 0.4041], ["Ga", 0.7811, 0.6086, 0.0376], ["Ga", 0.1907, 0.4029, 0.3008], ["O", 0.2356, 0.7265, 0.0806], ["O", 0.6797, 0.6048, 0.5454], ["O", 0.4784, 0.9894, 0.7646], ["O", 0.7814, 0.6719, 0.8788], ["O", 0.6072, 0.7142, 0.3479], ["Ga", 0.4354, 0.1394, 0.7301], ["O", 0.7719, 0.4921, 0.1525], ["Ga", 0.047, 0.1991, 0.4717], ["O", 0.8269, 0.0482, 0.6088], ["O", 0.5772, 0.2522, 0.2423], ["Ga", 0.5402, 0.6406, 0.6142], ["Ga", 0.6473, 0.7409, 0.1999], ["O", 0.1909, 0.9754, 0.4354], ["O", 0.5612, 0.8047, 0.5523], ["O", 0.4002, 0.0952, 0.5709], ["Ga", 0.3973, 0.2702, 0.2446], ["Ga", 0.8469, 0.5446, 0.8029], ["Ga", 0.0598, 0.5051, 0.0868], ["Ga", 0.8576, 0.4867, 0.2893], ["O", 0.6173, 0.136, 0.4481], ["Ga", 0.9029, 0.1559, 0.7021], ["O", 0.9788, 0.8574, 0.7022], ["O", 0.6696, 0.284, 0.0035], ["O", 0.8348, 0.2874, 0.2052], ["O", 0.5222, 0.5064, 0.7207], ["O", 0.7993, 0.7496, 0.1299], ["O", 0.5249, 0.0639, 0.0937], ["O", 0.7061, 0.8652, 0.7251], ["O", 0.2064, 0.255, 0.2158], ["O", 0.4665, 0.8167, 0.1639], ["Ga", 0.1957, 0.8124, 0.4407], ["O", 0.3891, 0.8853, 0.9631], ["Ga", 0.8317, 0.8844, 0.6213], ["Ga", 0.535, 0.9615, 0.2112], ["Ga", 0.7477, 0.7208, 0.4468], ["O", 0.3957, 0.6414, 0.9442], ["O", 0.6568, 0.0717, 0.8916], ["O", 0.0207, 0.0949, 0.7962], ["O", 0.2135, 0.4788, 0.1458], ["Al", 0.5075, 0.3742, 0.6394], ["O", 0.788, 0.3952, 0.4015], ["O", 0.4258, 0.6289, 0.4994], ["O", 0.7718, 0.8884, 0.4599], ["O", 0.4587, 0.7234, 0.7357], ["O", 0.3209, 0.7712, 0.3454], ["O", 0.9966, 0.5963, 0.7571], ["Ga", 0.7253, 0.4557, 0.5375], ["O", 0.1445, 0.5351, 0.9437], ["O", 0.9978, 0.3572, 0.0537], ["O", 0.0468, 0.1253, 0.3308], ["Ga", 0.1401, 0.5239, 0.788], ["Ga", 0.3637, 0.4921, 0.4531], ["O", 0.4859, 0.9482, 0.3639], ["O", 0.3665, 0.4001, 0.3227], ["Al", 0.4091, 0.552, 0.8159], ["O", 0.1444, 0.7131, 0.5621], ["O", 0.3637, 0.1408, 0.335], ["O", 0.2068, 0.2254, 0.9482], ["O", 0.6077, 0.6514, 0.0698], ["Ga", 0.1155, 0.2495, 0.0777], ["Ga", 0.7452, 0.8243, 0.8722], ["Al", 0.4718, 0.0844, 0.4361], ["O", 0.9644, 0.893, 0.1834], ["Ga", 0.2075, 0.0798, 0.3086], ["Al", 0.5621, 0.2152, 0.0916], ["Ga", 0.5402, 0.8649, 0.697], ["Ga", 0.2843, 0.7346, 0.6744], ["O", 0.8051, 0.0778, 0.1053], ["O", 0.1388, 0.3317, 0.4554], ["O", 0.8196, 0.1353, 0.3556], ["Ga", 0.0806, 0.9651, 0.1012], ["Ga", 0.225, 0.3077, 0.6041], ["O", 0.2794, 0.5775, 0.7279], ["O", 0.6063, 0.8568, 0.9446], ["Ga", 0.7127, 0.2587, 0.3338], ["O", 0.3636, 0.3844, 0.5751], ["O", 0.5582, 0.2562, 0.7223], ["O", 0.3019, 0.242, 0.7455], ["O", 0.8567, 0.7319, 0.5738], ["O", 0.8212, 0.2044, 0.8341], ["Al", 0.3555, 0.2821, 0.9406], ["Ga", 0.2466, 0.8135, 0.9457], ["O", 0.0227, 0.4785, 0.2815], ["O", 0.8489, 0.6478, 0.3338], ["O", 0.8234, 0.4433, 0.674], ["Ga", 0.95, 0.7311, 0.2229], ["O", 0.982, 0.5427, 0.5248], ["O", 0.3147, 0.8556, 0.5739], ["Ga", 0.8168, 0.3625, 0.0609], ["Ga", 0.5088, 0.9998, 0.9321], ["Ga", 0.2888, 0.5484, 0.0238], ["O", 0.2205, 0.9622, 0.1916], ["O", 0.8196, 0.4701, 0.9381], ["O", 0.852, 0.9221, 0.9488], ["O", 0.2188, 0.5357, 0.3983], ["O", 0.4198, 0.2815, 0.0861], ["O", 0.1912, 0.7825, 0.7979]]}, "run_times": ["r²SCAN and HSE06 on the channel's crystal in our DFT code (8 atoms): 26 s on 16 vCPUs (Intel Xeon).", "melt, quench and vibrations of the glass with PET-MAD, 6 runs (125 atoms): 2,692 to 2,818 s each on 4 vCPUs (AMD EPYC).", "r²SCAN relaxation of the glass in our DFT code, 6 runs (125 atoms): 127 to 565 s each on 16 vCPUs (AMD EPYC, Intel Xeon).", "levels of the glass in our DFT code, once with HSE06 and twice with dielectric-dependent PBE0, 6 runs (125 atoms): 370 to 1,237 s each on 16 vCPUs (AMD EPYC, Intel Xeon).", "melt and quench of the insulator on the channel with PET-MAD, 10 runs (239 atoms): 941 to 1,585 s each on 16 vCPUs (AMD EPYC).", "r²SCAN relaxation of the stack in our DFT code, 10 runs (239 atoms): 124 to 286 s each on 16 vCPUs (AMD EPYC, Intel Xeon)."]}